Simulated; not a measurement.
{"formula": "Sr2RhPt3Zn4", "space_group": "P-4m2", "property": "electric field gradients and quadrupole couplings", "method": {"name": "r²SCAN", "program": "dft", "known_error": "These runs use's own PAW data, which differ from the ground state's."}, "notes": ["The gradients are for atoms at rest. Vzz is the tensor's principal value of largest size. A coupling is the size of eQVzz/h, for the isotope's tabulated quadrupole moment Q (Stone, IAEA, INDC(NDS)-0833, 2021). A site's number counts its element's sites in the structure's order.", "Spin–orbit coupling is left out, which can move the gradients at and beside Pt. In our tests it moved some heavy elements' by next to nothing, and Bi's in Bi₂Se₃ by over half.", "At Sr, Rh, Zn1, Zn2 and Zn3, a coarser mesh of k-points may change the gradient by up to a quarter, or by 0.04 × 10²¹ V/m² where it is small."], "values": {"sites": {"Sr": {"Vzz_1e21_V_per_m2": 0.2, "asymmetry": 0.18, "isotope": "87Sr", "quadrupole_coupling_size_MHz": 1.44, "highest_NQR_line_MHz": 0.24}, "Rh": {"Vzz_1e21_V_per_m2": 5.76, "asymmetry": 0.0}, "Pt1": {"Vzz_1e21_V_per_m2": 26.4, "asymmetry": 0.0, "Vzz_axis": "along c"}, "Pt2": {"Vzz_1e21_V_per_m2": -11.0, "asymmetry": 0.02, "Vzz_axis": "along c (towards a neighbouring Zn)"}, "Zn1": {"Vzz_1e21_V_per_m2": 0.89, "asymmetry": 0.0, "isotope": "67Zn", "quadrupole_coupling_size_MHz": 2.63, "highest_NQR_line_MHz": 0.79}, "Zn2": {"Vzz_1e21_V_per_m2": 0.99, "asymmetry": 0.0, "isotope": "67Zn", "quadrupole_coupling_size_MHz": 2.91, "highest_NQR_line_MHz": 0.872}, "Zn3": {"Vzz_1e21_V_per_m2": -3.33, "asymmetry": 0.02, "isotope": "67Zn", "quadrupole_coupling_size_MHz": 9.82, "highest_NQR_line_MHz": 2.95}}}, "structure": {"cell": {"a": 4.304, "c": 10.404}, "sites": [["Sr", "2g", 0, 0.5, 0.2402], ["Rh", "1a", 0, 0, 0], ["Pt", "1b", 0.5, 0.5, 0], ["Pt", "2g", 0, 0.5, 0.631], ["Zn", "1c", 0.5, 0.5, 0.5], ["Zn", "1d", 0, 0, 0.5], ["Zn", "2g", 0, 0.5, 0.8737]], "relaxed_in": "r²SCAN", "starting_structure": "a calculated one from the Alexandria database"}, "ground_state": {"method": "r²SCAN", "program": "dft", "energy_above_hull_meV_per_atom": 22, "magnetic_order": "none"}, "notes_on_the_results": {"notes": ["By Löwdin's projections in the DFT code, Pt1's d orbitals hold 9.27 electrons, and dxy + dx²−y² − (dxz + dyz)/2 − dz² is −0.06, with z along the axis of Vzz; Pt2's d orbitals hold 9.37 electrons, and dxy + dx²−y² − (dxz + dyz)/2 − dz² is 0.00, with z along the axis of Vzz. These counts move charge from anions to cations, so they compare only between sites with like neighbours, and to about 0.03 electron. A positive imbalance makes Vzz more positive, but uneven p orbitals, which aren't counted, often outweigh it.", "The gradient at Pt1 and Pt2 is what is left of large parts that cancel.", "We haven't compared a gradient at Pt1 and Pt2 with measurement, so the known error doesn't cover it."]}, "run_times": {"this_property": ["r²SCAN single point with electric field gradients (10 atoms, 2,000 k-points): 89 s on 4 vCPUs (Intel Xeon).", "r²SCAN single point with electric field gradients on a coarser k-mesh as a check (10 atoms, 968 k-points): 29 s on 4 vCPUs (Intel Xeon).", "r²SCAN single point (10 atoms, 432 k-points): 35 s on 4 vCPUs (AMD EPYC).", "Together these used 10 vCPU-minutes."]}}